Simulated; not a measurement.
{"formula": "Ni2TiGa", "space_group": "Fm-3m", "property": "relaxed structure and ground state", "method": {"name": "AM05", "program": "VASP 6.6.1", "in_general": "The crystal is relaxed with density functional theory in VASP, a plane-wave PAW code, using AM05, a GGA functional, with spin. DFT starts from a learned potential's guess (PET-MAD or PET-OMat) where that lies near the starting structure, and from the starting structure too where the guess goes far. A few collinear magnetic orders are tried wherever a moment survives, and the relaxation keeps the starting symmetry unless such an order lowers it. All this is at 0 K, for perfectly ordered crystals, without zero-point energy, spin–orbit coupling, a Hubbard U or long-range dispersion forces. VASP gives the energies, forces and stresses, and our own optimiser moves the atoms and the cell, with the stress corrected for the finite cutoff."}, "values": {"volume_Å3_per_atom": 12.24, "density_g_per_cm3": 7.97, "formation_energy_eV_per_atom": -0.586, "band_gap_eV": 0.0, "magnetic_order": "none"}, "structure": {"cell": {"a": 5.808}, "sites": [["Ni", "8c", 0.25, 0.25, 0.25], ["Ti", "4a", 0, 0, 0], ["Ga", "4b", 0.5, 0.5, 0.5]], "relaxed_in": "AM05", "starting_structure": "a measured one from the Crystallography Open Database", "before_relaxation": {"space_group": "Fm-3m", "cell": {"a": 5.88}, "sites": [["Ni", "8c", 0.25, 0.25, 0.25], ["Ti", "4a", 0, 0, 0], ["Ga", "4b", 0.5, 0.5, 0.5]]}}, "measured": ["Measured at an unlisted temperature: a = 5.880 Å (Dopovidi Akademii Nauk Ukrains'koi RSR, page 1329, 1962; COD 1522461). The relaxed volume is 3.6% smaller."], "notes_on_the_results": {"notes": ["Relaxed Ni₂TiGa: space group Fm-3m, 4 atoms in the primitive cell, 12.24 Å³ per atom, 7.97 g/cm³", "Neighbours: Ni has 4 Ti at 2.51 Å, 4 Ga at 2.51 Å and 6 Ni at 2.90 Å. Ti has 8 Ni at 2.51 Å and 6 Ga at 2.90 Å. Ga has 8 Ni at 2.51 Å and 6 Ti at 2.90 Å.", "Formation energy: −0.586 eV per atom, from ferromagnetic fcc Ni (space group Fm-3m), ω-Ti (space group P6/mmm; AM05 puts this form 16 meV per atom lower than hcp Ti) and α-Ga (space group Cmce).", "Magnetism: no moments. No lower state came from starting with parallel or opposed spins.", "Band gap (AM05): none, so it is a metal. The density of states at the Fermi level, averaged over about 0.1 eV, is 0.88 per eV per atom."]}, "run_times": {"this_calculation": ["VASP, AM05 single point, 8 runs (light settings): from 13 s (4 atoms, 8×8×8 k-mesh) to 71 s (8 atoms, 256 k-points, spin-polarised) on 16 vCPUs, summing to 5.0 min.", "The learned potential PET-OMat, finite-difference Hessian to precondition DFT's relaxation, 2 runs (4 atoms): 7 s each on 4 vCPUs (Intel Xeon).", "VASP, AM05 relaxation, 2 runs (4 atoms): 71 s (13×13×13 k-mesh, 3 steps) and 79 s (7×7×7 k-mesh, 4 steps) on 16 vCPUs (Intel Xeon).", "VASP, AM05 single point with band energies (4 atoms, 1,024 k-points, bands at 96 k-points): 38 s on 16 vCPUs (Intel Xeon).", "Together these used 2.2 vCPU-hours."]}}